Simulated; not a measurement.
{"formula": "Sr2SiO3Cl2", "space_group": "I4/m", "property": "orbital make-up of the electronic states", "method": {"name": "r²SCAN, with Löwdin's projections of the states", "program": "our DFT code", "known_error": "In our tests on 61 crystals, our DFT code and VASP agreed within 0.05 eV on a centre and 1 point on a share nine times in ten, but another choice of orbitals often changes a share by 10 to 60% of itself, and typically moves a centre by 0.1 eV, or by 0.3 for an early metal's d and 0.7 for a metal's p."}, "notes": ["Our DFT code projects the states on free atoms' orbitals, made orthogonal by Löwdin's method, and our own script averages over energy, so counts and shares are approximate.", "A shell's centre is the mean energy of the middle 80% of its filled states, over all its element's atoms, and its marks are the means around their 10% and 90% points. Its count includes its share of the bonds, so a formally empty shell has one too.", "What a shell has below the lowest energy that is counted, as in the 2s bands of N, O and F, is left out, so its count can be short.", "Energies are from the valence-band top, and states are counted down to −12 eV. A shell may have gaps between its marks, so its centre is a mean and needn't be a level. Weight in a distant band can pull a mark far out, and the centre too.", "The shares of the highest filled and the lowest empty state are means over any states that are degenerate with them. Those within 0.3 eV can differ, since a flatter band nearby can outweigh that state.", "The empty d shell of Sr is projected on for the shares, and not for the counts.", "The d shell of Sr is wide enough to take in part of the neighbours' states, so its weight in the filled states can be too high.", "The remaining notes are on the crystal's structure and ground state.", "The gap in r²SCAN is typically 20 to 30% too narrow, by our tests."], "caution": "Some of these results are doubtful; see the notes after them.", "structure": {"cell": {"a": 11.207, "c": 9.528}, "sites": [["Sr", "16i", 0.0823, 0.2512, 0.2304], ["Si", "8h", 0.3179, 0.4044, 0], ["O", "8h", 0.3366, 0.5508, 0], ["O", "16i", 0.1281, 0.7549, 0.3538], ["Cl", "4d", 0, 0.5, 0.25], ["Cl", "4e", 0, 0, 0.2029], ["Cl", "8h", 0.1, 0.7453, 0]], "relaxed_in": "r²SCAN", "starting_structure": "a calculated one from the Materials Project"}, "values": {"filled_shells": {"Si 3p": {"electrons_per_atom": 0.9, "centre_eV": -4.0, "lower_mark_eV": -7.2, "upper_mark_eV": -1.4}, "O 2p": {"electrons_per_atom": 5.2, "centre_eV": -2.05, "lower_mark_eV": -5.3, "upper_mark_eV": -0.3}, "Cl 3p": {"electrons_per_atom": 5.8, "centre_eV": -1.05, "lower_mark_eV": -2.0, "upper_mark_eV": -0.2}}, "shares_within_0.3_eV_of_the_valence_band_top_percent": {"Cl 3p": 50, "O 2p": 47, "Sr 4d": 2, "the rest": 1}, "shares_within_0.3_eV_of_the_conduction_band_bottom_percent": {"Sr 4d": 19, "O 2p": 2, "Cl 3p": 1, "the rest": 77}, "shares_of_the_highest_filled_state_percent": {"Cl 3p": 51, "O 2p": 47, "Sr 4d": 1, "the rest": 1}, "shares_of_the_lowest_empty_state_percent": {"Sr 4d": 16, "O 2p": 2, "the rest": 82}}, "ground_state": {"method": "r²SCAN", "program": "our DFT code", "energy_above_hull_meV_per_atom": 0, "magnetic_order": "none"}, "notes_on_the_results": {"notes": ["The rest of the states lies in shells that aren't named, such as most elements' outer s, or in no orbital, as between the atoms. At the conduction-band bottom it is so large that the named shells are a poor description. Most metals' empty p shells aren't projected on, so their neighbours' counts and shares take in part of that weight."]}, "run_times": {"this_property": ["Our DFT code, r²SCAN single point with density of states, 2 runs (32 atoms, 4×4×4 k-mesh, 8×8×8 k-mesh for the density of states): 57 to 64 s each on 16 vCPUs (AMD EPYC).", "Of these, the runs added for the analysis of the shells (methods run: r²SCAN) used 17 vCPU-minutes.", "Of these, the runs added for the analysis of the band edges (methods run: r²SCAN) used 15 vCPU-minutes.", "A calculation may also rest on runs that weren't added for it."]}}